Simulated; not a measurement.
{"formula": "RhPd2Ga8", "space_group": "C2/m", "property": "plasma frequency and Fermi velocity", "method": {"name": "r²SCAN", "program": "The DFT code and BoltzTraP2 26.3.1", "known_error": "In our tests on 28 metals, its plasma frequencies missed the measured ones by 13% in the median and were mostly too high, most of all in the magnets Fe and FeSn, at 1.7 and 2.6 times the measured."}, "notes": ["BoltzTraP2 interpolated the bands from 913 irreducible k-points. The sums over the Fermi surface are at 300 K, without spin–orbit coupling. The plasma frequency is Drude's, unscreened. All electrons are taken to have one mean free path λ, which isn't calculated. Correlations that make electrons heavier are left out."], "values": {"plasma_frequency_eV": 5.1, "rms_fermi_velocity_1e5_m_per_s": 7.15, "resistivity_times_mean_free_path_1e-16_ohm_m2": 14.6, "lowest_plasma_frequency_eV": 4.1, "highest_plasma_frequency_eV": 6.06, "resistivity_times_mean_free_path_along_best_axis_1e-16_ohm_m2": 11.5, "resistivity_times_mean_free_path_along_worst_axis_1e-16_ohm_m2": 20.6}, "structure": {"cell": {"a": 17.293, "b": 4.012, "c": 5.277, "beta": 102.44}, "sites": [["Rh", "2a", 0, 0, 0], ["Pd", "4i", 0.3058, 0, 0.3751], ["Ga", "4i", 0.1128, 0, 0.7794], ["Ga", "4i", 0.136, 0, 0.307], ["Ga", "4i", 0.2842, 0, 0.8693], ["Ga", "4i", 0.4798, 0, 0.7107]], "relaxed_in": "r²SCAN", "starting_structure": "a calculated one from the Alexandria database"}, "ground_state": {"method": "r²SCAN", "program": "dft", "energy_above_hull_meV_per_atom": 60, "magnetic_order": "none"}, "notes_on_the_results": {"notes": ["The plasma frequency is 6.06 eV along b, 4.96 at 15° from c and 4.10 at 15° from the normal to the bc plane, with a root mean square of 5.10. On their own k-mesh, these sums have 0.32 states per eV and atom at the Fermi level.", "The resistivity times λ is 11.5 × 10⁻¹⁶ Ω m² along b, 14.4 at 13° from c and 20.6 at 13° from the normal to the bc plane, with a harmonic mean of 14.6."]}, "run_times": {"this_property": ["r²SCAN single point with band energies, 5 runs (11 atoms, 240 k-points): from 7 s (bands at 137 k-points) to 89 s (bands at 913 k-points) on 16 vCPUs, summing to 2.4 min.", "BoltzTraP2, band interpolation and Boltzmann transport, 3 runs (11 atoms, 7 bands): from 11 s (137 irreducible k-points) to 18 s (913 irreducible k-points) on 4 vCPUs (AMD EPYC), summing to 41 s.", "Together these used 41 vCPU-minutes."]}}